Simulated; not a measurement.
{"material": "CuAu(101) on YAlO₃(010) (orthorhombic perovskite structure)", "family": "metal films on oxides and halides", "design": {"metal": "CuAu(101)", "substrate": "YAlO3(010)"}, "interface": "CuAu(101) on YAlO₃(010) (orthorhombic perovskite structure)", "metal_structure": "L1₀", "model": "A clean film on a clean face, at 0 K. It is strained to a common cell with at least six of its atoms to a layer, and never to a smaller one or a multiple of that, even where the two lattices match, so it usually meets the face at many different sites. The work of adhesion is the work to part them, or twice the metal's surface energy if that is less. The contact angle follows from it by the Young–Dupré equation.", "method": "r²SCAN+rVV10 with PAW at 450 eV, in the DFT code. The learned potential PET-MAD searched for the face's reconstruction and the film's placing, and DFT relaxed the lowest that it found, with the ceramic's lower half held and the film's outer layers rigid. There is no dipole correction. The ceramic's surface energy is that of the lowest reconstruction that PET-MAD found in short searches of the face's smallest cell and of larger ones, by r²SCAN+rVV10, with its own PAW datasets and a smooth cutoff centred on 540 eV. It was relaxed on the slab's top, and the underside's share was taken off, so that the value is for a slab with it on both faces. A longer search might lower it. Each material's crystal, the ceramic's surface energy, the metal's and an insulator's band edges were calculated once beforehand, and aren't among this design's timed runs. The crystals and edges are from the DFT code, and a surface energy whose method isn't given above is from the DFT code.", "check_against_measurements": {"summary": "The work of adhesion was compared with published wetting, mostly read at second hand (Harding 1970, Ogino 1973, Li 1992, Gladkikh 2015, and others). Nearly all is of liquid drops, whose works were divided by 0.78, the median ratio of the liquids' measured tensions to the calculated surface energies. On 46 pairs, changes were 0.73 J/m² off, against 0.84 for predicting none, but changes of substrate alone were no better than predicting none, and Fe, Co and Ni on silica came out about 1 J/m² too low. So the least change is supported only for a change of metal. A single contact angle, fitted to all pairs, does better, at 0.60. Pairs that reacted in the laboratory were left out, though some are allowed here, such as Ti on MgO. The angle was not scored, and the height and the barrier are unchecked. Three pairs that were found later, on Y₂O₃ and BaTiO₃, were missed by 0.4 to 0.6 J/m², and leave those figures nearly as they are. Only 16 of the listed crystals were compared, so the rest are unchecked, as are films of Sb, Bi and compounds.", "properties": {"work of adhesion": {"bar": "missed, with an error in a change of 0.73 J/m² where at most 0.45 was allowed, and 73% of signs right where 80% were needed", "least_change_taken_as_resolved": "0.8 J/m²"}}, "failed": {"a work of adhesion's change between two substrates": "an error in a change of 0.68 J/m², against a bar of 0.45 and 0.60 for predicting no change"}}, "warnings": ["This face is polar, so half of its outermost plane was moved to the slab's other side. A real one may be compensated otherwise.", "The film is perfectly ordered, and none of its elements is let gather at a face. Its contact angle is only formal."], "caution": "Some of these results are doubtful; see the notes after them.", "work_of_adhesion_J_per_m2": null, "work_to_part_J_per_m2": null, "work_to_part_before_sides_relax_J_per_m2": null, "work_to_part_by_PET_MAD_J_per_m2": null, "given_back_as_sides_relax_J_per_m2": null, "contact_angle_degrees": null, "metal_surface_energy_J_per_m2": 1.41, "ceramic_surface_energy_mean_of_both_faces_J_per_m2": 1.95, "first_layer_above_highest_ceramic_atom_angstrom": null, "first_layer_to_nearest_ceramic_atom": null, "in_the_top_angstrom_of_a_cell_of_the_bare_face": "2 O and 1 Al, for the reconstruction under the film", "area_angstrom2": 82.3, "film_principal_strains": [-0.0342, -0.0564], "angle_as_laid_between_film_shortest_in_plane_bond_and_face_shortest_repeat_degrees": 0.0, "k_mesh": [5, 2, 1], "electron_barrier_with_HSE06_edges_eV": null, "ceramic_HSE06_gap_on_its_mesh_eV": 7.38, "barrier_range_over_the_middle_atoms_eV": null, "barrier_definition": "The bulk's HSE06 conduction edge, lined up on the electrostatic potential at the slab's middle atoms, less the slab's r²SCAN+rVV10 Fermi level. The range is the span of those atoms' line-ups. That span is between single sites of a thin, relaxed slab, and isn't the mean's error. In 173 test designs the innermost atoms alone moved the mean by at most about 0.25 eV.", "bulk_HSE06_and_r2SCAN_edges_seconds_on_16_CPUs": 37, "crystals": ["YAlO₃ is indexed in Pnma, with a = 5.310 Å, b = 7.362 Å, c = 5.168 Å, as DFT relaxed it. It started from the Materials Project's entry mp-3792, which PET-MAD relaxed first.", "CuAu is indexed in P4/mmm, with a = 2.845 Å, c = 3.533 Å, as DFT relaxed it. It started from the Crystallography Open Database's entry 9004223, which PET-MAD relaxed first."], "structure_relaxed_by_PET_MAD": {"cell_angstrom": [[5.168, 0.0, 0.0], [0.0, 15.931, 0.0], [0.0, 0.0, 34.802]], "elements": ["Al", "Al", "Al", "O", "O", "O", "O", "O", "O", "Y", "Y", "Y", "Y", "Y", "Y", "O", "O", "O", "O", "O", "O", "O", "O", "O", "O", "O", "O", "Al", "Al", "Al", "Al", "Al", "Al", "O", "O", "O", "O", "O", "O", "Y", "Y", "Y", "Y", "Y", "Y", "O", "O", "O", "O", "O", "O", "O", "O", "O", "O", "O", "O", "Al", "Al", "Al", "Al", "Al", "Al", "O", "O", "O", "O", "O", "O", "Y", "Y", "Y", "Y", "Y", "Y", "O", "O", "O", "O", "O", "O", "O", "O", "O", "O", "O", "O", "Al", "Al", "Al", "Al", "Al", "Al", "O", "O", "O", "O", "O", "O", "Y", "Y", "Y", "Y", "Y", "Y", "O", "O", "O", "O", "O", "O", "O", "O", "O", "O", "O", "O", "Al", "Al", "Al", "Cu", "Cu", "Cu", "Cu", "Cu", "Cu", "Cu", "Au", "Au", "Au", "Au", "Au", "Au", "Au", "Cu", "Cu", "Cu", "Cu", "Cu", "Cu", "Cu", "Au", "Au", "Au", "Au", "Au", "Au", "Au", "Cu", "Cu", "Cu", "Cu", "Cu", "Cu", "Cu", "Au", "Au", "Au", "Au", "Au", "Au", "Au", "Cu", "Cu", "Cu", "Cu", "Cu", "Cu", "Cu", "Au", "Au", "Au", "Au", "Au", "Au", "Au"], "positions_angstrom": [[2.861, 2.301, 5.73], [2.861, 7.611, 5.73], [2.861, 12.922, 5.73], [2.611, 0.68, 5.5], [2.611, 5.991, 5.5], [2.611, 11.301, 5.5], [4.262, 3.211, 5.828], [4.262, 8.521, 5.828], [4.262, 13.832, 5.828], [2.614, 5.021, 7.372], [2.614, 10.331, 7.372], [2.614, 15.642, 7.372], [0.01, 2.385, 7.584], [0.01, 7.695, 7.584], [0.01, 13.006, 7.584], [0.429, 0.174, 7.537], [0.429, 5.485, 7.537], [0.429, 10.795, 7.537], [2.119, 2.796, 7.29], [2.119, 8.107, 7.29], [2.119, 13.417, 7.29], [4.065, 3.738, 9.005], [4.065, 9.049, 9.005], [4.065, 14.359, 9.005], [3.587, 1.106, 8.958], [3.587, 6.417, 8.958], [3.587, 11.727, 8.958], [2.595, 2.661, 9.37], [2.595, 7.971, 9.37], [2.595, 13.282, 9.37], [5.154, 15.922, 9.292], [5.154, 5.302, 9.292], [5.154, 10.612, 9.292], [1.494, 4.165, 9.636], [1.494, 9.476, 9.636], [1.494, 14.786, 9.636], [1.072, 1.573, 9.689], [1.072, 6.883, 9.689], [1.072, 12.194, 9.689], [0.062, 2.936, 11.189], [0.062, 8.246, 11.189], [0.062, 13.556, 11.189], [2.508, 0.27, 11.145], [2.508, 5.581, 11.145], [2.508, 10.891, 11.145], [3.026, 2.537, 11.182], [3.026, 7.848, 11.182], [3.026, 13.158, 11.182], [4.732, 5.204, 11.152], [4.732, 10.515, 11.152], [4.732, 15.825, 11.152], [1.067, 1.557, 12.687], [1.067, 6.868, 12.687], [1.067, 12.178, 12.687], [1.517, 4.212, 12.687], [1.517, 9.523, 12.687], [1.517, 14.833, 12.687], [0.0, 0.0, 13.01], [0.0, 5.31, 13.01], [0.0, 10.621, 13.01], [2.584, 2.655, 13.01], [2.584, 7.966, 13.01], [2.584, 13.276, 13.01], [3.65, 1.096, 13.332], [3.649, 6.412, 13.338], [3.652, 11.719, 13.34], [4.106, 3.755, 13.336], [4.107, 9.067, 13.337], [4.102, 14.371, 13.336], [2.647, 5.033, 14.859], [2.649, 10.362, 14.868], [2.64, 15.654, 14.855], [5.106, 2.372, 14.865], [5.109, 7.697, 14.864], [5.093, 13.01, 14.884], [0.435, 0.109, 14.85], [0.439, 5.436, 14.851], [0.444, 10.746, 14.872], [2.151, 2.774, 14.864], [2.151, 8.105, 14.88], [2.135, 13.385, 14.88], [4.097, 3.78, 16.362], [4.114, 9.084, 16.371], [4.064, 14.414, 16.348], [3.655, 1.097, 16.334], [3.658, 6.408, 16.355], [3.649, 11.712, 16.361], [2.612, 2.637, 16.729], [2.621, 7.986, 16.744], [2.603, 13.285, 16.758], [-0.042, 15.917, 16.699], [-0.018, 5.313, 16.688], [-0.028, 10.624, 16.719], [1.49, 4.216, 17.033], [1.504, 9.547, 17.12], [1.45, 14.825, 17.077], [1.049, 1.534, 17.026], [1.063, 6.863, 17.037], [1.029, 12.163, 17.114], [0.098, 2.938, 18.535], [0.128, 8.233, 18.574], [0.095, 13.546, 18.679], [2.422, 0.267, 18.587], [2.479, 5.599, 18.539], [2.427, 11.024, 18.658], [3.122, 2.48, 18.514], [3.144, 7.794, 18.537], [3.097, 13.141, 18.526], [4.62, 5.181, 18.68], [4.572, 10.467, 18.709], [4.566, 15.808, 18.683], [1.052, 1.551, 19.936], [1.075, 6.826, 19.971], [0.883, 12.154, 20.228], [1.428, 4.22, 19.98], [1.422, 9.57, 20.122], [1.291, 14.867, 20.099], [0.072, 0.172, 20.36], [0.158, 5.393, 20.38], [0.032, 10.646, 20.404], [8.854, 16.922, 22.292], [10.156, 30.639, 22.547], [12.953, 18.579, 20.679], [7.868, 23.881, 20.585], [8.984, 22.348, 22.237], [6.947, 25.716, 22.32], [11.374, 28.3, 22.265], [9.716, 19.529, 22.207], [11.411, 17.212, 22.551], [7.198, 20.483, 22.482], [9.472, 25.097, 22.269], [11.51, 23.159, 22.611], [8.793, 27.829, 22.298], [7.623, 30.509, 22.229], [10.1, 17.738, 24.711], [11.586, 31.408, 24.629], [8.6, 20.067, 24.696], [10.777, 24.642, 24.703], [12.375, 22.208, 24.796], [9.368, 26.813, 24.724], [7.875, 29.145, 24.504], [7.568, 17.778, 24.829], [8.984, 31.397, 24.804], [11.135, 19.99, 24.858], [8.177, 24.543, 24.743], [9.762, 22.325, 24.767], [11.95, 26.868, 24.646], [10.463, 29.108, 24.7], [8.033, 16.469, 27.086], [9.51, 30.124, 27.086], [11.725, 18.744, 27.086], [8.771, 23.296, 27.086], [10.248, 21.02, 27.086], [12.463, 25.572, 27.086], [10.986, 27.848, 27.086], [9.14, 18.745, 27.086], [10.617, 16.469, 27.086], [7.664, 21.02, 27.086], [9.879, 25.572, 27.086], [11.355, 23.296, 27.086], [8.402, 27.848, 27.086], [12.094, 30.124, 27.086], [9.485, 17.364, 29.302], [10.962, 31.02, 29.302], [8.009, 19.64, 29.302], [10.224, 24.192, 29.302], [11.7, 21.916, 29.302], [8.747, 26.468, 29.302], [12.439, 28.744, 29.302], [12.07, 17.364, 29.302], [8.378, 31.02, 29.302], [10.593, 19.64, 29.302], [7.639, 24.192, 29.302], [9.116, 21.916, 29.302], [11.331, 26.468, 29.302], [9.854, 28.744, 29.302]]}, "structure_relaxed_by_DFT": {"cell_angstrom": [[5.168, 0.0, 0.0], [0.0, 15.931, 0.0], [0.0, 0.0, 34.802]], "elements": ["Al", "Al", "Al", "O", "O", "O", "O", "O", "O", "Y", "Y", "Y", "Y", "Y", "Y", "O", "O", "O", "O", "O", "O", "O", "O", "O", "O", "O", "O", "Al", "Al", "Al", "Al", "Al", "Al", "O", "O", "O", "O", "O", "O", "Y", "Y", "Y", "Y", "Y", "Y", "O", "O", "O", "O", "O", "O", "O", "O", "O", "O", "O", "O", "Al", "Al", "Al", "Al", "Al", "Al", "O", "O", "O", "O", "O", "O", "Y", "Y", "Y", "Y", "Y", "Y", "O", "O", "O", "O", "O", "O", "O", "O", "O", "O", "O", "O", "Al", "Al", "Al", "Al", "Al", "Al", "O", "O", "O", "O", "O", "O", "Y", "Y", "Y", "Y", "Y", "Y", "O", "O", "O", "O", "O", "O", "O", "O", "O", "O", "O", "O", "Al", "Al", "Al", "Cu", "Cu", "Cu", "Cu", "Cu", "Cu", "Cu", "Au", "Au", "Au", "Au", "Au", "Au", "Au", "Cu", "Cu", "Cu", "Cu", "Cu", "Cu", "Cu", "Au", "Au", "Au", "Au", "Au", "Au", "Au", "Cu", "Cu", "Cu", "Cu", "Cu", "Cu", "Cu", "Au", "Au", "Au", "Au", "Au", "Au", "Au", "Cu", "Cu", "Cu", "Cu", "Cu", "Cu", "Cu", "Au", "Au", "Au", "Au", "Au", "Au", "Au"], "positions_angstrom": [[2.861, 2.301, 5.73], [2.861, 7.611, 5.73], [2.861, 12.922, 5.73], [2.611, 0.68, 5.5], [2.611, 5.991, 5.5], [2.611, 11.301, 5.5], [4.262, 3.211, 5.828], [4.262, 8.521, 5.828], [4.262, 13.832, 5.828], [2.614, 5.021, 7.372], [2.614, 10.331, 7.372], [2.614, 15.642, 7.372], [0.01, 2.385, 7.584], [0.01, 7.695, 7.584], [0.01, 13.006, 7.584], [0.429, 0.174, 7.537], [0.429, 5.485, 7.537], [0.429, 10.795, 7.537], [2.119, 2.796, 7.29], [2.119, 8.107, 7.29], [2.119, 13.417, 7.29], [4.065, 3.738, 9.005], [4.065, 9.049, 9.005], [4.065, 14.359, 9.005], [3.587, 1.106, 8.958], [3.587, 6.417, 8.958], [3.587, 11.727, 8.958], [2.595, 2.661, 9.37], [2.595, 7.971, 9.37], [2.595, 13.282, 9.37], [5.154, 15.922, 9.292], [5.154, 5.302, 9.292], [5.154, 10.612, 9.292], [1.494, 4.165, 9.636], [1.494, 9.476, 9.636], [1.494, 14.786, 9.636], [1.072, 1.573, 9.689], [1.072, 6.883, 9.689], [1.072, 12.194, 9.689], [0.062, 2.936, 11.189], [0.062, 8.246, 11.189], [0.062, 13.556, 11.189], [2.508, 0.27, 11.145], [2.508, 5.581, 11.145], [2.508, 10.891, 11.145], [3.026, 2.537, 11.182], [3.026, 7.848, 11.182], [3.026, 13.158, 11.182], [4.732, 5.204, 11.152], [4.732, 10.515, 11.152], [4.732, 15.825, 11.152], [1.067, 1.557, 12.687], [1.067, 6.868, 12.687], [1.067, 12.178, 12.687], [1.517, 4.212, 12.687], [1.517, 9.523, 12.687], [1.517, 14.833, 12.687], [0.0, 0.0, 13.01], [0.0, 5.31, 13.01], [0.0, 10.621, 13.01], [2.584, 2.655, 13.01], [2.584, 7.966, 13.01], [2.584, 13.276, 13.01], [3.653, 1.096, 13.328], [3.649, 6.41, 13.334], [3.655, 11.719, 13.335], [4.105, 3.755, 13.331], [4.105, 9.067, 13.332], [4.1, 14.372, 13.332], [2.642, 5.029, 14.839], [2.647, 10.362, 14.853], [2.64, 15.653, 14.837], [5.113, 2.371, 14.845], [5.112, 7.696, 14.849], [5.1, 13.005, 14.865], [0.436, 0.104, 14.84], [0.435, 5.429, 14.843], [0.444, 10.737, 14.864], [2.158, 2.763, 14.855], [2.154, 8.102, 14.874], [2.143, 13.379, 14.871], [4.098, 3.774, 16.354], [4.118, 9.082, 16.366], [4.072, 14.411, 16.337], [3.662, 1.094, 16.328], [3.652, 6.406, 16.345], [3.655, 11.715, 16.348], [2.619, 2.635, 16.706], [2.619, 7.996, 16.723], [2.61, 13.283, 16.729], [-0.035, 15.915, 16.67], [-0.022, 5.316, 16.667], [-0.026, 10.626, 16.701], [1.492, 4.211, 17.005], [1.507, 9.553, 17.11], [1.458, 14.826, 17.049], [1.062, 1.529, 17.003], [1.06, 6.867, 17.013], [1.036, 12.167, 17.086], [0.102, 2.932, 18.484], [0.118, 8.244, 18.538], [0.092, 13.546, 18.63], [2.436, 0.253, 18.542], [2.48, 5.604, 18.482], [2.427, 11.05, 18.644], [3.128, 2.474, 18.507], [3.138, 7.805, 18.52], [3.093, 13.155, 18.503], [4.623, 5.182, 18.624], [4.578, 10.486, 18.67], [4.593, 15.809, 18.636], [1.068, 1.54, 19.887], [1.084, 6.815, 19.904], [0.903, 12.165, 20.178], [1.421, 4.212, 19.918], [1.408, 9.581, 20.118], [1.297, 14.86, 20.081], [0.068, 0.174, 20.312], [0.156, 5.39, 20.313], [0.016, 10.676, 20.364], [8.901, 16.966, 22.247], [10.265, 30.681, 22.501], [12.946, 18.595, 20.623], [7.832, 23.87, 20.532], [8.991, 22.366, 22.161], [6.95, 25.706, 22.204], [11.398, 28.368, 22.178], [9.718, 19.531, 22.149], [11.471, 17.225, 22.466], [7.203, 20.501, 22.394], [9.468, 25.044, 22.168], [11.501, 23.153, 22.547], [8.791, 27.758, 22.202], [7.755, 30.53, 21.98], [10.101, 17.706, 24.612], [11.581, 31.394, 24.554], [8.594, 20.058, 24.612], [10.746, 24.665, 24.598], [12.383, 22.181, 24.698], [9.357, 26.806, 24.653], [7.831, 29.161, 24.252], [7.566, 17.762, 24.754], [8.96, 31.373, 24.69], [11.127, 19.972, 24.748], [8.138, 24.535, 24.635], [9.766, 22.328, 24.684], [11.951, 26.883, 24.533], [10.431, 29.1, 24.622], [8.03, 16.455, 26.977], [9.506, 30.111, 26.977], [11.722, 18.731, 26.977], [8.768, 23.283, 26.977], [10.245, 21.007, 26.977], [12.46, 25.559, 26.977], [10.983, 27.835, 26.977], [9.137, 18.731, 26.977], [10.614, 16.455, 26.977], [7.661, 21.007, 26.977], [9.876, 25.559, 26.977], [11.352, 23.283, 26.977], [8.399, 27.835, 26.977], [12.091, 30.111, 26.977], [9.482, 17.351, 29.193], [10.959, 31.006, 29.193], [8.006, 19.627, 29.193], [10.221, 24.179, 29.193], [11.697, 21.903, 29.193], [8.744, 26.454, 29.193], [12.436, 28.73, 29.193], [12.066, 17.351, 29.193], [8.375, 31.006, 29.193], [10.59, 19.627, 29.193], [7.636, 24.179, 29.193], [9.113, 21.903, 29.193], [11.328, 26.454, 29.193], [9.851, 28.73, 29.193]]}, "notes_on_the_results": {"warnings": ["The first layer's atoms have moved sideways against one another by 0.9 Å in rms, so that layer has turned or rearranged under the rest of the film, and the results are for that structure.", "The first layer has been pulled out of shape. For 2 of its 7 Cu, the nearest atom of the film's other layers is 4.17 to 4.22 Å away, against 2.63 Å as it was laid. Parting the film just behind that layer wasn't calculated.", "The film wasn't laid on the reconstruction whose surface energy is given, but on a costlier one. On the lower one its height, its structure and any barrier could differ a good deal.", "In every placing that PET-MAD tried, some atom left its layer, so this interface is not abrupt."], "why_null": "Values of work_of_adhesion_J_per_m2, work_to_part_J_per_m2, work_to_part_before_sides_relax_J_per_m2, work_to_part_by_PET_MAD_J_per_m2, given_back_as_sides_relax_J_per_m2, contact_angle_degrees, electron_barrier_with_HSE06_edges_eV, barrier_range_over_the_middle_atoms_eV, first_layer_above_highest_ceramic_atom_angstrom and first_layer_to_nearest_ceramic_atom that aren't known to be sound are left out."}, "run_times": ["search of a film's placings with PET-MAD (176 atoms): 394 s on 16 vCPUs (AMD EPYC).", "r²SCAN+rVV10 relaxation of a slab, 5 runs (56 to 176 atoms): 57 to 2,070 s each on 16 vCPUs (AMD EPYC).", "r²SCAN+rVV10 levels of a slab (176 atoms): 267 s on 16 vCPUs (AMD EPYC)."]}